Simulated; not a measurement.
{"formula": "LaMgGeF", "space_group": "P4/nmm", "property": "relaxed structure and formation energy", "method": {"name": "r²SCAN", "program": "dft", "known_error": "On compounds other than oxides and halides in our tests, it missed measured formation enthalpies by 0.06 eV per atom and volumes by 1.6% on average. Its competing phases and elements may have used any of our builds. Put on one zero, their energies agreed within 0.13 meV per atom in nine of ten, but about one magnetic run in fifty ended in another state."}, "notes": ["A learned potential took the relaxation's first steps, and DFT finished it. No distortion of lower symmetry was looked for, except any that an order of spins or orbitals brings, so the crystal may be unstable against one.", "The hull is built from a list of measured and predicted phases of these elements, in the same method. Most of those were relaxed by a learned potential and then loosely by DFT, which in a few left the potential's cell as it was.", "The formation energy is relative to double hcp La, hcp Mg, diamond Ge and F₂ molecules.", "Our list of phases has no other structure of this formula, so none was compared."], "caution": "Some of these results are doubtful; see the notes after them.", "values": {"formation_energy_eV_per_atom": -1.968, "energy_above_hull_meV_per_atom": 4, "cohesive_energy_eV_per_atom": 4.57, "band_gap_eV": 0.3, "gap_is_direct": true, "least_direct_gap_eV": 0.3, "density_g_per_cm3": 5.26, "volume_Å3_per_atom": 20.11, "magnetic_order": "none", "dimensions_of_bonding": 3, "is_polar": false, "nearest_neighbours_Å": {"La–F": 2.6, "Mg–Ge": 2.73}, "neighbours": {"La": "4 F at 2.60 Å and 4 Ge at 3.24 Å", "Mg": "4 Ge at 2.73 Å and 4 Mg at 2.97 Å", "Ge": "4 Mg at 2.73 Å and 4 La at 3.24 Å", "F": "4 La at 2.60 Å [FLa₄ tetrahedron]"}, "shortest_distances_of_other_pairs_Å": {"La–Mg": 3.69}, "lowest_mixture_of_other_formulas": [{"formula": "La4Mg7Ge6", "space_group": "C2/m", "share_of_atoms": 0.354, "formation_energy_eV_per_atom": -0.665}, {"formula": "LaF3", "space_group": "P-3c1", "share_of_atoms": 0.333, "formation_energy_eV_per_atom": -4.508, "structure_is_from": "the Materials Project"}, {"formula": "La4Mg5Ge6", "space_group": "Cmc2_1", "share_of_atoms": 0.312, "formation_energy_eV_per_atom": -0.749}], "energy_above_that_mixture_meV_per_atom": 4}, "structure": {"origin_choice": 2, "cell": {"a": 4.201, "c": 9.117}, "sites": [["La", "2c", 0.25, 0.25, 0.3327], ["Mg", "2a", 0.75, 0.25, 0], ["Ge", "2c", 0.25, 0.25, 0.8087], ["F", "2b", 0.75, 0.25, 0.5]], "relaxed_in": "r²SCAN", "before_relaxation": {"source": "a calculated one from the Alexandria database", "space_group": "P4/nmm", "origin_choice": 2, "cell": {"a": 4.219, "c": 9.145}, "sites": [["La", "2c", 0.25, 0.25, 0.3312], ["Mg", "2a", 0.75, 0.25, 0], ["Ge", "2c", 0.25, 0.25, 0.8066], ["F", "2b", 0.75, 0.25, 0.5]]}}, "notes_on_the_results": {"notes": ["With a gap as narrow as this crystal's, r²SCAN can put the wrong valley lowest, as it does in Ge.", "Through its 4 F, La shares edges with 4 La, and corners with 4 La (La–F–La 108°). That count leaves out Mg and Ge.", "No moments survive from a start with parallel spins.", "The band gap is direct, at Γ.", "In r²SCAN, a gap as narrow as this crystal's is often half the real one, or less."]}, "run_times": {"relaxation_and_ground_state": ["The learned potential PET-MAD, first guess at the structure, which DFT may not use (8 atoms): 15 s on 4 vCPUs (AMD EPYC).", "r²SCAN single point, 4 runs (8 atoms): from 5 s (72 k-points, light settings) to 10 s (256 k-points) on 4 vCPUs (AMD EPYC), summing to 32 s.", "r²SCAN relaxation (8 atoms, 128 k-points, 5 steps): 13 s on 4 vCPUs (AMD EPYC).", "r²SCAN single point with band energies, 3 runs (8 atoms, 144 k-points): from 7 s (bands at 3 k-points) to 16 s (bands at 91 k-points) on 4 vCPUs (AMD EPYC), summing to 30 s.", "Together these used 6.0 vCPU-minutes."]}}